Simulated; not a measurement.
{"formula": "C6H4N6O8Pb3", "space_group": "C2/c", "property": "relaxed structure and formation energy", "method": {"name": "r²SCAN+rVV10", "program": "dft", "known_error": "On molecular and organic crystals with hydrogen in our tests, none with a Hubbard U, it put 14 formation energies 0.1 eV per atom below their measured enthalpies, and made volumes 5% too small, on average. Its competing phases and elements may have used any of our builds. Put on one zero, their energies agreed within 0.13 meV per atom in nine of ten, but about one magnetic run in fifty ended in another state."}, "notes": ["The values with spin–orbit coupling rest on a further run, with no atom moved. All the others leave it out. In our tests on four compounds of Pb, formation energies lay 0.12 eV per atom below measured enthalpies on average without the coupling, and 0.03 below with it.", "The hull is built from a list of measured and predicted phases of these elements, in the same method. Most of those were relaxed by a learned potential and then loosely by DFT, which in a few left the potential's cell as it was.", "Without spin–orbit coupling, which lowers free atoms of Tl, Pb, Bi and Po, the cohesive energy is too high.", "The groups are judged by their atoms' distances, and leave out bonds to metals.", "A label such as Pb1 counts that element's sites, in the structure's order.", "The formation energy is relative to fcc Pb, graphite, O₂ molecules, N₂ molecules and H₂ molecules.", "Our list of phases has no other structure of this formula, so none was compared.", "The gap in r²SCAN+rVV10 is typically 20 to 30% too narrow, by our tests.", "With spin–orbit coupling a gap in r²SCAN+rVV10 is usually too narrow, so it needn't be nearer the real one than the gap without."], "caution": "Some of these results are doubtful; see the notes after them.", "structure": {"cell": {"a": 16.641, "b": 6.478, "c": 12.402, "beta": 117.24}, "sites": [["Pb", "4e", 0, 0.2092, 0.25], ["Pb", "8f", 0.0625, 0.293, 0.6114], ["C", "8f", 0.1706, 0.0042, 0.9648], ["C", "8f", 0.167, 0.4961, 0.9409], ["C", "8f", 0.2467, 0.1022, 0.3577], ["O", "8f", 0.0413, 0.3465, 0.0955], ["O", "8f", 0.1003, 0.0255, 0.9772], ["O", "8f", 0.0936, 0.4634, 0.8472], ["O", "8f", 0.2468, 0.1816, 0.2651], ["N", "8f", 0.1679, 0.0585, 0.36], ["N", "8f", 0.1709, 0.4299, 0.544], ["N", "8f", 0.2531, 0.0419, 0.0625], ["H", "8f", 0.0972, 0.2781, 0.1096], ["H", "8f", 0.2539, 0.0854, 0.143]], "relaxed_in": "r²SCAN+rVV10", "before_relaxation": {"source": "a measured one from the Crystallography Open Database", "space_group": "C2/c", "cell": {"a": 16.603, "b": 6.717, "c": 12.413, "beta": 117.56}, "sites": [["Pb", "4e", 0, 0.2229, 0.25], ["Pb", "8f", 0.0623, 0.2984, 0.6095], ["C", "8f", 0.1662, 0.0006, 0.958], ["C", "8f", 0.1705, 0.4975, 0.9455], ["C", "8f", 0.2433, 0.1057, 0.353], ["O", "8f", 0.0423, 0.3541, 0.0949], ["O", "8f", 0.0957, 0.0192, 0.97], ["O", "8f", 0.0977, 0.4607, 0.8521], ["O", "8f", 0.2436, 0.1793, 0.2609], ["N", "8f", 0.1636, 0.0631, 0.3543], ["N", "8f", 0.1741, 0.4253, 0.5476], ["N", "8f", 0.2485, 0.0398, 0.0556], ["H", "8f", 0.092, 0.309, 0.116], ["H", "8f", 0.2496, 0.0897, 0.1201]]}}, "values": {"formation_energy_eV_per_atom": -0.838, "energy_above_hull_meV_per_atom": 9, "cohesive_energy_eV_per_atom": 5.15, "band_gap_eV": 3.82, "gap_is_direct": true, "least_direct_gap_eV": 3.82, "density_g_per_cm3": 5.08, "volume_Å3_per_atom": 11.01, "magnetic_order": "none", "formation_energy_with_spin_orbit_eV_per_atom": -0.803, "band_gap_with_spin_orbit_eV": 3.57, "least_direct_gap_with_spin_orbit_eV": 3.57, "covalent_groups_of_non_metals_per_formula_unit": {"C3HN3O3": 2, "OH": 2}, "dimensions_of_bonding": 3, "is_polar": false, "nearest_neighbours_Å": {"O–H": 0.97, "N–H": 1.03, "C–O": 1.26, "C–N": 1.34, "Pb–O": 2.36}, "neighbours": {"Pb1": "6 O (2 at 2.48, 2 at 2.58 and 2 at 2.96 Å) and 2 N at 2.67 Å", "Pb2": "6 O (2 at 2.36 to 2.37 and 4 at 2.83 to 2.97 Å) and 1 N at 2.47 Å [1 more O at 3.08 Å]", "C1, C2 and C3": "1 O at 1.26 Å and 2 N at 1.34 to 1.37 Å", "O1": "1 H at 0.97 Å and 3 Pb (1 at 2.36, 1 at 2.37 and 1 at 2.48 Å)", "O2": "1 C at 1.26 Å and 3 Pb (1 at 2.90, 1 at 2.96 and 1 at 2.97 Å)", "O3": "1 C at 1.26 Å and 2 Pb at 2.58 and 2.94 Å", "O4": "1 C at 1.26 Å and 1 Pb at 2.83 Å (C–O–Pb 90°)", "N1 and N2": "2 C at 1.34 to 1.37 Å (119 to 120° apart) and 1 Pb at 2.47 to 2.67 Å", "N3": "1 H at 1.03 Å and 2 C at 1.37 Å (C–N–C 122°)", "H1": "1 O at 0.97 Å, facing 1 O at 2.34 Å (O–H···O 121°)", "H2": "1 N at 1.03 Å, facing 1 O at 1.69 Å (N–H···O 173°)"}, "shortest_distances_of_other_pairs_Å": {"Pb–C": 3.09, "Pb–Pb": 3.73}, "lowest_mixture_of_other_formulas": [{"formula": "C3H6N6", "space_group": "P2_1/c", "share_of_atoms": 0.37, "formation_energy_eV_per_atom": -0.23}, {"formula": "PbCO3", "space_group": "Pnma", "share_of_atoms": 0.37, "formation_energy_eV_per_atom": -1.531, "structure_is_from": "the Materials Project"}, {"formula": "Pb2O(CO3)", "space_group": "P2_12_12_1", "share_of_atoms": 0.13, "formation_energy_eV_per_atom": -1.475, "structure_is_from": "the Materials Project"}, {"formula": "N2", "space_group": "P4_2/mnm", "share_of_atoms": 0.074, "formation_energy_eV_per_atom": -0.047, "structure_is_from": "the Materials Project"}, {"formula": "C", "share_of_atoms": 0.056}], "energy_above_that_mixture_meV_per_atom": 9}, "measured": ["Measured at an unlisted temperature: a = 16.603 Å, b = 6.717 Å, c = 12.413 Å and β = 117.56° (Meng et al., Dalton Transactions, 2019; COD 7703664). The relaxed volume is 3.1% smaller. In the measured cell, the relaxed fractional coordinates put every atom but H within 0.10 Å of its measured place, and every H within 0.27 Å. A measured place of H is often rough, above all where it was found with X-rays, which hardly see H and put it too near the atom that it is bonded to.", "Measured: volume 11.36 Å³/atom (293 K, diffraction)."], "notes_on_the_results": {"notes": ["DFT reaches this structure both by itself and after a learned potential has taken the relaxation's first steps. No distortion of lower symmetry was looked for, except any that an order of spins or orbitals brings, so the crystal may be unstable against one.", "Through its 6 O and 2 N, Pb1 shares edges with 4 Pb and 2 C, and corners with 2 Pb and 4 C. Through its 6 O and 1 N, Pb2 shares edges with 4 Pb and 1 C, and corners with 1 Pb and 4 C. Through its 1 O and 2 N, C1 shares an edge with 1 Pb, and corners with 2 Pb and 2 C (C–N–C 119 to 122°). Through its 1 O and 2 N, C2 shares corners with 3 Pb and 2 C (C–N–C 120 to 122°). Through its 1 O and 2 N, C3 shares an edge with 1 Pb, and corners with 1 Pb and 2 C (C–N–C 119 to 120°).", "The relaxed crystal is itself among the listed phases, and the Materials Project or the COD lists a sample in its space group.", "No moments survive from a start with parallel spins.", "The band gap is direct, at the zone-boundary point k = (1, 0, 0). Here k is in the reciprocal axes of the conventional cell.", "Its band edges weren't searched for again with spin–orbit coupling, so its gap with that may be too wide."]}, "run_times": {"relaxation_and_ground_state": ["The learned potential PET-MAD, first guess at the structure, which DFT may not use (54 atoms): 21 s on 4 vCPUs (AMD EPYC).", "r²SCAN+rVV10 single point, 3 runs (54 atoms): from 8 s (12 k-points) to 22 s (24 k-points, spin-polarised) on 16 vCPUs (AMD EPYC), summing to 47 s.", "r²SCAN+rVV10 relaxation, 4 runs (54 atoms): from 11 s (12 k-points, 3 steps) to 42 s (24 k-points, 13 steps) on 16 vCPUs (AMD EPYC), summing to 95 s.", "r²SCAN+rVV10 single point with band energies, 2 runs (54 atoms, 24 k-points): 19 s (bands at 16 k-points) and 26 s (bands at 61 k-points) on 16 vCPUs (AMD EPYC).", "r²SCAN+rVV10+SOC single point with band energies (54 atoms, 12 k-points, bands at 10 k-points): 28 s on 16 vCPUs (AMD EPYC).", "Together these used 59 vCPU-minutes."]}}